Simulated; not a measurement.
{"formula": "RbTl2HoCl6", "space_group": "R3", "property": "effective masses", "method": {"name": "r²SCAN+rVV10 without spin–orbit coupling or phonons, as the bare bands' conductivity masses, averaged over each edge's carriers at 300 K", "program": "Our DFT code and BoltzTraP2 26.3.1"}, "notes": ["A carrier's mass is the harmonic mean over directions.", "The distance to the next band is the least at one k-point, among the states within 0.1 eV of the edge.", "Spin–orbit coupling on its heavy atoms can change the masses markedly.", "Real 4f levels, which are left out, can lie within the gap, and then take the place of a band edge.", "Coordinates of k are in the reciprocal axes of the conventional cell.", "The remaining notes are on the crystal's structure and ground state.", "Ho is calculated as trivalent, with its 4f electrons held in the core, so their moment and levels are left out. Its PAW file is pslibrary's, regenerated with an added f projector that was set by agreement with VASP.", "The ground state leaves out spin–orbit coupling, which may narrow its gap.", "The gap in r²SCAN+rVV10 is usually too narrow, but the 4f levels that are left out, above all Pr's and Tb's, can really lie inside a wide gap, and make the real one narrower still."], "caution": "Some of these results are doubtful; see the notes after them.", "values": {"electron_mass_mₑ": 1.1, "electron_masses_by_direction_mₑ": {"in the ab plane": 1.5, "along c": 0.75}, "electron_density_of_states_mass_mₑ": 2.8, "effective_density_of_conduction_states_at_300_K_per_cm3": 1.2e+20, "conduction_bottom_at": "zone-boundary point k = (0, 0.5, 1)", "distance_to_the_next_conduction_band_eV": 0.26, "hole_mass_mₑ": 3.9, "hole_masses_by_direction_mₑ": {"in the ab plane": 3.9, "along c": 3.9}, "hole_density_of_states_mass_mₑ": 3.7, "effective_density_of_valence_states_at_300_K_per_cm3": 1.8e+20, "valence_top_at": "zone-boundary point k = (0, 0, 1.5)", "distance_to_the_next_valence_band_eV": 0.19}, "structure": {"cell": {"a": 7.928, "c": 17.751}, "sites": [["Rb", "3a", 0, 0, 0], ["Tl", "3a", 0, 0, 0.231], ["Tl", "3a", 0, 0, 0.7446], ["Ho", "3a", 0, 0, 0.515], ["Cl", "9b", 0.0076, 0.7453, 0.6084], ["Cl", "9b", 0.0815, 0.3631, 0.1058]], "relaxed_in": "r²SCAN+rVV10", "starting_structure": "a calculated one from the Alexandria database"}, "ground_state": {"method": "r²SCAN+rVV10", "program": "our DFT code", "energy_above_hull_meV_per_atom": 50, "magnetic_order_without_4f_moments": "none"}, "notes_on_the_results": {"notes": ["The remaining notes are on the crystal's structure and ground state.", "The crystal's relaxation moved far from the starting structure."], "on_the_method": {"known_error": "We have no test on bands as narrow as its holes', whose masses depend strongly on the functional, and whose real carriers often hop as small polarons."}}, "run_times": {"this_property": ["Our DFT code, r²SCAN+rVV10 single point with band energies (10 atoms, 3×3×3 k-mesh, bands at 30 k-points): 27 s on 4 vCPUs (Intel Xeon).", "Our DFT code, r²SCAN+rVV10 single point with band energies, 4 runs (10 atoms, 3×3×3 k-mesh): from 13 s (bands at 260 k-points) to 35 s (bands at 320 k-points) on 16 vCPUs (Intel Xeon), summing to 96 s.", "BoltzTraP2, band interpolation and Boltzmann transport (10 atoms, 4 bands, 482 irreducible k-points): 5 s on 4 vCPUs (Intel Xeon).", "Together these used 28 vCPU-minutes."]}}